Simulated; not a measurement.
{"formula": "SrMgGe2O6", "space_group": "C2/c", "property": "Seebeck coefficient against doping and temperature", "of": {"carriers": "holes"}, "method": {"name": "Boltzmann equation at a constant relaxation time, on HSE06's bands with spin–orbit coupling, as our own script fitted them to its levels and r²SCAN's", "program": "The DFT code and BoltzTraP2 26.3.1", "known_error": "In our only tests with gaps over 1 eV in r²SCAN, on three oxides and TiCoSb, whose gaps reach 2.2 eV, it fell short of all 14 measured coefficients, typically by a third."}, "notes": ["BoltzTraP2 interpolated the bands from 237 k-points that symmetry leaves distinct, and misses further points near the edges by about 1 meV.", "Each mass is that of one parabolic band with as many holes and the same conductivity or Seebeck coefficient.", "The values without an axis are for grains of all orientations side by side. In so low a symmetry the axes are the conductivity's principal ones, which are found anew at each doping and temperature.", "While one sign of carrier conducts, the coefficient depends on how the relaxation time changes with energy, and not on its length. The second set of values has scattering in proportion to the density of states, which in doped crystals missed measurements by more, nearly always falling short, and sometimes had the wrong sign.", "Doping only moves the Fermi level in the static crystal's bands, which is crude at 10²¹ per cm³. Phonon drag and polarons are left out, and whether the crystal can be so doped or so heated isn't calculated.", "The remaining notes are on the crystal's structure and ground state.", "The gap in r²SCAN is typically 20 to 30% too narrow, by our tests."], "caution": "Some of these results are doubtful; see the notes after them.", "structure": {"cell": {"a": 10.225, "b": 9.265, "c": 5.49, "beta": 105.64}, "sites": [["Sr", "4e", 0, 0.1931, 0.25], ["Mg", "4e", 0, 0.5889, 0.25], ["Ge", "8f", 0.2191, 0.0969, 0.7906], ["O", "8f", 0.1065, 0.4176, 0.1294], ["O", "8f", 0.1426, 0.2599, 0.694], ["O", "8f", 0.1451, 0.0194, 0.0213]], "relaxed_in": "r²SCAN", "starting_structure": "a guess, made by putting other elements into another crystal's structure, and relaxing or resizing it with learned potentials"}, "values": {"net_doping_per_cm3": [1e+18, 1e+19, 1e+20, 1e+21], "seebeck_coefficient_microvolt_per_K": {"300 K": [772, 573, 375, 174], "600 K": [818, 619, 421, 221], "900 K": [848, 650, 452, 253]}, "seebeck_coefficient_with_scattering_by_density_of_states_microvolt_per_K": {"300 K": [758, 559, 362, 168], "600 K": [809, 610, 412, 213], "900 K": [837, 638, 440, 241]}, "seebeck_coefficient_by_axis_microvolt_per_K": {"best conducting": {"300 K": [768, 569, 370, 169], "600 K": [809, 611, 412, 212], "900 K": [835, 637, 438, 238]}, "second": {"300 K": [786, 587, 388, 187], "600 K": [830, 632, 433, 233], "900 K": [863, 664, 466, 267]}, "third": {"300 K": [779, 580, 382, 183], "600 K": [846, 648, 450, 253], "900 K": [888, 690, 492, 295]}}, "conductivity_over_relaxation_time_1e18_per_ohm_m_s": {"300 K": [0.0049, 0.049, 0.49, 4.7], "600 K": [0.0038, 0.038, 0.37, 3.6], "900 K": [0.003, 0.03, 0.3, 2.9]}, "conductivity_over_relaxation_time_by_axis_1e18_per_ohm_m_s": {"best conducting": {"300 K": [0.011, 0.11, 1.1, 10], "600 K": [0.0078, 0.078, 0.78, 7.3], "900 K": [0.0059, 0.059, 0.59, 5.6]}, "second": {"300 K": [0.0024, 0.024, 0.24, 2.4], "600 K": [0.0021, 0.021, 0.2, 2.0], "900 K": [0.0017, 0.017, 0.17, 1.7]}, "third": {"300 K": [0.0016, 0.016, 0.16, 1.6], "600 K": [0.0014, 0.014, 0.14, 1.4], "900 K": [0.0014, 0.014, 0.14, 1.3]}}, "fermi_level_below_the_valence_band_top_eV": {"300 K": [-0.18, -0.12, -0.06, 0.01], "600 K": [-0.4, -0.28, -0.16, -0.04], "900 K": [-0.64, -0.46, -0.28, -0.1]}, "conductivity_mass_in_electron_masses": {"300 K": [5.8, 5.8, 5.8, 6.1], "600 K": [7.5, 7.5, 7.5, 7.9], "900 K": [9.4, 9.4, 9.4, 9.8]}, "seebeck_mass_in_electron_masses": {"300 K": [8.6, 8.6, 8.5, 7.6], "600 K": [6.2, 6.2, 6.1, 5.8], "900 K": [5.2, 5.2, 5.2, 5.0]}, "highest_power_factor_over_relaxation_time_1e10_W_per_m_K2_s": {"300 K": 14, "600 K": 17, "900 K": 18}, "doping_at_that_power_factor_per_cm3": {"300 K": 9e+20, "600 K": 1e+21, "900 K": 1e+21}, "seebeck_coefficient_at_that_power_factor_microvolt_per_K": {"300 K": 187, "600 K": 221, "900 K": 253}, "gap_of_these_bands_eV": 5.21}, "ground_state": {"method": "r²SCAN", "program": "dft", "energy_above_hull_meV_per_atom": 0, "magnetic_order": "none"}, "notes_on_the_results": {"notes": ["The holes are so heavy that they may hop rather than move in bands, which the calculation assumes.", "The bands are r²SCAN's, corrected by a fit to HSE06's own levels at 38 k-points. Near the edges the fit misses a point that is left out of it by about 3 meV, on average.", "The bands have a gap of 5.21 eV, against a gap of 4.10 eV in r²SCAN with spin–orbit coupling.", "Within 0.3 eV of their top, the valence bands have maxima at the zone-boundary point k = (1, 0, 0) (one valley), at a point near k = (0.47, 0, 0.01) (2 valleys, 0.09 eV lower), at the zone-boundary point k = (0, 0, 0.5) (one valley, 0.14 eV lower), at a point near k = (0.02, 0.48, 0) (2 valleys, 0.15 eV lower) and further off at other points. Here k is in the reciprocal axes of the conventional cell. Valleys with a barrier of under 15 meV between them count as one.", "The highest power factor is sought among the dopings of 10¹⁷ to 10²¹ per cm³ that give the coefficient the carriers' own sign, and leave the Fermi level within 0.5 eV of the gap. At 600 and 900 K it is still rising at one of those limits."]}, "run_times": {"this_property": ["r²SCAN+SOC single point with band energies, 6 runs (20 atoms, 40 k-points): from 13 s (bands at 8 k-points) to 42 s (bands at 76 k-points) on 16 vCPUs, summing to 2.8 min.", "Gaussian-process model of a hybrid's correction to the bands, 3 runs: 1 to 3 s each on 4 vCPUs (Intel Xeon), summing to 7 s.", "HSE06+SOC single point with band energies, 3 runs (20 atoms, 18 k-points, light settings): from 80 s (bands at 9 k-points) to 1.7 min (bands at 12 k-points) on 16 vCPUs (AMD EPYC), summing to 4.7 min.", "BoltzTraP2, band interpolation and Boltzmann transport (20 atoms, 13 bands, 237 irreducible k-points): 7 s on 4 vCPUs (Intel Xeon).", "BoltzTraP2, band interpolation and search for valleys (20 atoms, 13 bands, 237 irreducible k-points): 4 s on 4 vCPUs (Intel Xeon).", "Together these used 2.0 vCPU-hours."]}}